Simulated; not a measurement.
{"formula": "Na2Te", "space_group": "Fm-3m", "property": "Seebeck coefficient against doping and temperature", "of": {"carriers": "holes"}, "method": {"name": "Boltzmann equation at a constant relaxation time, on HSE06's bands with spin–orbit coupling, as our own script fitted them to its levels and r²SCAN's", "program": "The DFT code and BoltzTraP2 26.3.1", "known_error": "In our only tests with gaps over 1 eV in r²SCAN, on three oxides and TiCoSb, whose gaps reach 2.2 eV, it fell short of all 14 measured coefficients, typically by a third."}, "notes": ["BoltzTraP2 interpolated the bands from 62 k-points that symmetry leaves distinct, and misses further points near the edges by about 1 meV.", "Each mass is that of one parabolic band with as many holes and the same conductivity or Seebeck coefficient.", "While one sign of carrier conducts, the coefficient depends on how the relaxation time changes with energy, and not on its length. The second set of values has scattering in proportion to the density of states, which in doped crystals missed measurements by more, nearly always falling short, and sometimes had the wrong sign.", "Doping only moves the Fermi level in the static crystal's bands, which is crude at 10²¹ per cm³. Phonon drag and polarons are left out, and whether the crystal can be so doped or so heated isn't calculated.", "The remaining notes are on the crystal's structure and ground state.", "The gap in r²SCAN+rVV10 is typically 20 to 30% too narrow, by our tests.", "With spin–orbit coupling a gap in r²SCAN+rVV10 is usually too narrow, so it needn't be nearer the real one than the gap without."], "caution": "Some of these results are doubtful; see the notes after them.", "structure": {"cell": {"a": 7.24}, "sites": [["Na", "8c", 0.25, 0.25, 0.25], ["Te", "4a", 0, 0, 0]], "relaxed_in": "r²SCAN+rVV10", "starting_structure": "a measured one from the Crystallography Open Database"}, "values": {"net_doping_per_cm3": [1e+18, 1e+19, 1e+20, 1e+21], "seebeck_coefficient_microvolt_per_K": {"300 K": [618, 420, 230, 85], "600 K": [719, 521, 326, 151], "900 K": [775, 576, 379, 192]}, "seebeck_coefficient_with_scattering_by_density_of_states_microvolt_per_K": {"300 K": [559, 362, 176, 44], "600 K": [654, 456, 261, 94], "900 K": [711, 512, 316, 136]}, "conductivity_over_relaxation_time_1e18_per_ohm_m_s": {"300 K": [0.017, 0.17, 1.7, 16], "600 K": [0.016, 0.16, 1.6, 15], "900 K": [0.015, 0.15, 1.5, 14]}, "fermi_level_below_the_valence_band_top_eV": {"300 K": [-0.12, -0.06, 0.01, 0.12], "600 K": [-0.3, -0.18, -0.06, 0.1], "900 K": [-0.5, -0.33, -0.14, 0.06]}, "conductivity_mass_in_electron_masses": {"300 K": [1.6, 1.6, 1.7, 1.8], "600 K": [1.8, 1.8, 1.8, 1.9], "900 K": [1.9, 1.9, 1.9, 2.0]}, "seebeck_mass_in_electron_masses": {"300 K": [2.6, 2.6, 2.7, 3.0], "600 K": [2.9, 2.9, 2.9, 3.1], "900 K": [2.9, 2.9, 2.9, 3.0]}, "highest_power_factor_over_relaxation_time_1e10_W_per_m_K2_s": {"300 K": 12, "600 K": 34, "900 K": 51}, "doping_at_that_power_factor_per_cm3": {"300 K": 6e+20, "600 K": 1e+21, "900 K": 1e+21}, "seebeck_coefficient_at_that_power_factor_microvolt_per_K": {"300 K": 112, "600 K": 151, "900 K": 192}, "gap_of_these_bands_eV": 2.67}, "ground_state": {"method": "r²SCAN+rVV10", "program": "dft", "energy_above_hull_meV_per_atom": 0, "magnetic_order": "none"}, "notes_on_the_results": {"notes": ["The bands are r²SCAN's, corrected by a fit to HSE06's own levels at 56 k-points. Near the edges the fit misses a point that is left out of it by about 1 meV, on average.", "The bands have a gap of 2.67 eV, against a gap of 2.48 eV in r²SCAN with spin–orbit coupling.", "Within 0.3 eV of their top, the valence bands have maxima at Γ (one valley, shared by 2 bands).", "The highest power factor is sought among the dopings of 10¹⁷ to 10²¹ per cm³ that give the coefficient the carriers' own sign, and leave the Fermi level within 0.5 eV of the gap. At 600 and 900 K it is still rising at one of those limits.", "The remaining notes are on the crystal's structure and ground state.", "Learned potentials relaxed some other structures of this formula and put them higher, and DFT didn't calculate them, so one may still be lower."]}, "run_times": {"this_property": ["r²SCAN single point, 2 runs (3 atoms): 2 s (5×5×5 k-mesh) and 3 s (432 k-points) on 4 vCPUs (AMD EPYC).", "r²SCAN single point with band energies, 2 runs (3 atoms, 5×5×5 k-mesh): 3 s (bands at 29 k-points) and 3 s (bands at 2 k-points) on 4 vCPUs (AMD EPYC).", "r²SCAN+SOC single point with band energies, 4 runs (3 atoms, 5×5×5 k-mesh): from 6 s (bands at 22 k-points) to 9 s (bands at 60 k-points) on 4 vCPUs, summing to 27 s.", "Gaussian-process model of a hybrid's correction to the bands, 3 runs: 1 s each on 4 vCPUs (AMD EPYC), summing to 3 s.", "HSE06+SOC single point with band energies, 2 runs (3 atoms, 4×4×4 k-mesh, light settings): 18 s (bands at 20 k-points) and 21 s (bands at 28 k-points) on 16 vCPUs (AMD EPYC).", "BoltzTraP2, band interpolation and Boltzmann transport (3 atoms, 4 bands, 62 irreducible k-points): 4 s on 4 vCPUs (AMD EPYC).", "BoltzTraP2, band interpolation and search for valleys (3 atoms, 4 bands, 62 irreducible k-points): 3 s on 4 vCPUs (AMD EPYC).", "Together these used 14 vCPU-minutes."]}}